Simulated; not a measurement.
{"formula": "Cr2UO6", "space_group": "P-31m", "property": "infrared spectrum", "method": {"name": "r²SCAN+U (U = 1 eV on Cr and 1 eV on uranium), from the harmonic vibrations at Γ and the Born charges, with those charges from Berry phases, and with the electronic permittivity in HSE06", "program": "dft", "known_error": "In our tests of r²SCAN on 200 measured infrared and Raman lines of 41 crystals, half of the frequencies were within 1.6% and nine in ten within 7%, soft ones worst, but no intensity was compared with a measurement; none of those tests was on a magnet."}, "notes": ["In our tests HSE06's electronic permittivity was 5% below the measured one in MnO, and 7 to 25% below PBEsol+U's in four oxides.", "By symmetry, the optical modes are 2A1g + 4Eg, seen in Raman spectra alone; 3A2u + 4Eu, seen in infrared spectra alone; and A1u + 2A2g, seen in neither.", "Only a few kinds of bond are examined in naming a mode's motion, so it may also stretch others.", "The lines are at their harmonic, transverse frequencies. Stability away from Γ wasn't calculated. Intensities are areas, averaged over directions and for a mole of the formula as it's written. A relative one has the largest as 100, and is null where symmetry forbids the line. Brackets give the direction of the field that is absorbed. Only the main shares of the kinetic energy are given.", "The values leave out spin–orbit coupling.", "The remaining notes are on the crystal's structure and ground state.", "The measured crystal that matches it was made under high pressure, and may be only metastable at normal pressure.", "In our tests on oxides, the gap in r²SCAN with a U missed measured ones by 0.5 eV on average, and was about as often too wide as too narrow.", "With spin–orbit coupling a gap in r²SCAN+U is usually too narrow, so it needn't be nearer the real one than the gap without.", "r²SCAN+U can choose the wrong magnetic order, or give one to a crystal that really has none."], "structure": {"cell": {"a": 4.991, "c": 4.651}, "sites": [["Cr", "2c", "1/3", "2/3", 0], ["U", "1b", 0, 0, 0.5], ["O", "6k", 0.3405, 0, 0.2343]], "relaxed_in": "r²SCAN+U (U = 1 eV on Cr and 1 eV on uranium)", "starting_structure": "a measured one from the Crystallography Open Database"}, "values": {"infrared_active_lines": 7, "strongest_line_cm-1": 461, "its_intensity_km_per_mol": 4139, "total_intensity_km_per_mol": 10902, "highest_polar_longitudinal_frequency_cm-1": 758, "lines": [{"frequency_cm-1": 202, "symmetry": "A2u (∥ c)", "relative_intensity": 2, "raman_active": false, "kinetic_energy": "O 61%, U 30%"}, {"frequency_cm-1": 231, "symmetry": "A2g", "relative_intensity": null, "raman_active": false, "kinetic_energy": "Cr 85%"}, {"frequency_cm-1": 232, "symmetry": "Eu (⊥ c)", "relative_intensity": 5, "raman_active": false, "kinetic_energy": "U 43%, Cr 33%, O 24%"}, {"frequency_cm-1": 272, "symmetry": "Eg", "relative_intensity": null, "raman_active": true, "kinetic_energy": "O 77%, Cr 23%"}, {"frequency_cm-1": 322, "symmetry": "Eu (⊥ c)", "relative_intensity": 7, "raman_active": false, "kinetic_energy": "O 85%, Cr 15%"}, {"frequency_cm-1": 365, "symmetry": "Eg", "relative_intensity": null, "raman_active": true, "kinetic_energy": "Cr 72%, O 28%"}, {"frequency_cm-1": 380, "symmetry": "A2u (∥ c)", "relative_intensity": 6, "raman_active": false, "kinetic_energy": "O 45%, Cr 40%"}, {"frequency_cm-1": 412, "symmetry": "A1g", "relative_intensity": null, "raman_active": true, "kinetic_energy": "O 100%"}, {"frequency_cm-1": 434, "symmetry": "A2g", "relative_intensity": null, "raman_active": false, "kinetic_energy": "O 85%", "motion": "stretches Cr–O"}, {"frequency_cm-1": 447, "symmetry": "Eg", "relative_intensity": null, "raman_active": true, "kinetic_energy": "O 99%", "motion": "stretches U–O and Cr–O"}, {"frequency_cm-1": 461, "symmetry": "A2u (∥ c)", "relative_intensity": 100, "raman_active": false, "kinetic_energy": "O 73%, Cr 26%", "motion": "stretches Cr–O"}, {"frequency_cm-1": 465, "symmetry": "Eg", "relative_intensity": null, "raman_active": true, "kinetic_energy": "O 96%", "motion": "stretches Cr–O"}, {"frequency_cm-1": 471, "symmetry": "Eu (⊥ c)", "relative_intensity": 79, "raman_active": false, "kinetic_energy": "O 72%, Cr 28%", "motion": "stretches Cr–O"}, {"frequency_cm-1": 541, "symmetry": "Eu (⊥ c)", "relative_intensity": 65, "raman_active": false, "kinetic_energy": "O 97%", "motion": "stretches U–O and Cr–O"}, {"frequency_cm-1": 549, "symmetry": "A1u", "relative_intensity": null, "raman_active": false, "kinetic_energy": "O 100%", "motion": "stretches Cr–O"}, {"frequency_cm-1": 728, "symmetry": "A1g", "relative_intensity": null, "raman_active": true, "kinetic_energy": "O 100%", "motion": "stretches U–O and Cr–O"}]}, "ground_state": {"method": "r²SCAN+U", "program": "dft", "energy_above_hull_meV_per_atom": 0, "magnetic_order": "antiferromagnetic"}, "notes_on_the_results": {"notes": ["The Born charges, as means over directions and each element's atoms, are 3.50 for Cr, 7.39 for U and −2.40 for O. A line's dipole needn't follow from the mean Born charges, since their principal values run from −4.47 to −0.88 for O."]}, "run_times": {"this_property": ["r²SCAN+U finite-difference Γ-point phonons with their ground state (18 atoms, 150 k-points, spin-polarised): 4.6 min on 16 vCPUs (AMD EPYC).", "r²SCAN+U single point with Berry-phase polarisation, 7 runs (18 atoms, 256 k-points, spin-polarised): 48 s to 3.3 min each on 16 vCPUs, summing to 18 min.", "HSE06 single point (18 atoms, 48 k-points, spin-polarised): 2.3 min on 16 vCPUs (AMD EPYC).", "HSE06 DFPT permittivity and Born charges with their ground state (18 atoms, 48 k-points, spin-polarised): 9.6 min on 32 vCPUs (AMD EPYC).", "Together these used 12 vCPU-hours."]}}